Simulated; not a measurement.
{"material": "amorphous SiO₂/largely crystalline HfO₂ with an oxide layer of 75% Ta and 25% Dy", "family": "dipole layers between amorphous silica and largely crystalline hafnia", "design": {"dopant": "Dy", "codopant": "Ta", "share": 75}, "added_cations_1e14_per_cm2": {"Dy": 1.81, "Ta": 5.44}, "method": "Learned potentials made this structure. NEP89 quenched the two films, and PET-MAD relaxed them, and then, with every mass set to 25 u, melted the middle of the stack at 5000 K, held it at 3200 K for 4.5 ps, cooled it to 1400 K in 9 ps and then to 100 K, and relaxed it. r²SCAN in our DFT code at 500 eV (PAW, Γ point, dipole correction) then relaxed it for up to 12 steps, towards 0.12 eV/Å. Atoms tagged 0 stayed where the potentials put them, and those tagged 2 moved as one body. The undoped stacks' and crystalline oxides' values were calculated beforehand in our DFT code, with the same PAW files. A threshold shift is the vacuum step of a blank, which is the same stack with a layer of HfO₂, less this stack's. The learned potential is poor for open 4f shells, so it melted Y in place of Dy, and only the DFT relaxation tells the two apart. There Dy is trivalent, with its 4f electrons held in the core, so their levels are left out of the gap.", "check_against_measurements": "This method missed its check: for six elements, differences between mean shifts were 0.32 V off, where 0.25 was allowed and predicting no change gives 0.44. That supports a large change's direction, and not its size. The other quantities are unchecked. Measured with Dy alone, in other stacks: about −0.25 V from a 1 nm cap, of which an unknown share reached the interface (Van Elshocht et al., Journal of Vacuum Science and Technology B 27, 209, 2009).", "limits": "There is no silicon channel, gate metal or fixed charge, and the layer was put at the interface by hand. The potentials have no explicit long-range electrostatics. PET-MAD's energies favour large dipoles more than r²SCAN's do, so it probably exaggerates differences between layers. The slab's free faces can set its gap. The melt's height is fixed by an assumed volume for each oxide, which the added thickness mostly repeats.", "note": "This is one small glass. Its step scatters from glass to glass by 0.6 to 1.2 V, depending on the layer, so only the mean of many is a prediction. A state's shares are as our DFT code divides it among the atoms, and another division would give other shares.", "caution": "Some of these results are doubtful; see the notes after them.", "zero_of_the_shifts": "The blank only adds HfO₂ to HfO₂, which should shift nothing, yet its vacuum step lies 0.26 ± 0.05 V from that of the stack with no layer, for an unknown cause. So the zero of these shifts is unsure by about that much, and those from the blank were mostly more negative than the measured ones. This layer's mean shift is negative from the blank and positive from the stack with no layer, so the calculation doesn't show which way it moves a threshold.", "threshold_shift_of_all_cells_V": {"mean": -0.129, "standard_error": 0.079, "cells": 127, "mean_from_the_stack_with_no_layer": 0.136}, "r2SCAN": {"vacuum_step_hafnia_less_silica_eV": -1.262, "slab_gap_eV": 4.032, "highest_filled_state_shares": {"Si": 0.0, "O": 0.94, "Hf": 0.0, "Dy": 0.01, "Ta": 0.04}, "lowest_empty_state_shares": {"Si": 0.0, "O": 0.34, "Hf": 0.07, "Dy": 0.0, "Ta": 0.59}, "threshold_shift_V": -0.157, "largest_force_left_eV_per_angstrom": 0.096, "dopants": {"Dy": {"effective_coordination_number": 6.06, "oxygen_bond_angstrom": 2.295, "share_of_its_oxygens_on_Si": 0.33, "share_of_its_oxygens_on_Hf": 0.5}, "Ta": {"effective_coordination_number": 4.48, "oxygen_bond_angstrom": 1.908, "share_of_its_oxygens_on_Si": 0.35, "share_of_its_oxygens_on_Hf": 0.46}}, "Si_O_Si_bridges": 42, "oxygens_on_one_Si": 12, "O_O_bonds": 0}, "structure_from_the_learned_potentials": {"cell_angstrom": [10.5, 10.5, 30.0], "elements": "Si O O Si Si Si Si O O Si Si O Si O O O O O O Si O O Si O O O O Si O Si O Si O O O O O O Si O O O Si O Si O Si Si O Si O Si Si O O Si O O O O O O O Si O Si O O O O O O O O O Hf Hf Hf O O O Hf O Hf O Hf O Hf Hf Hf O O O Hf O O Hf Hf O O Hf Hf O O O Hf O O Hf O O Hf O O O O O Hf Hf O O Hf O O Hf O O Hf Hf O O O O O O O O O O O Hf O O O Dy O O O Ta O O O Ta O O O O Ta Ta Ta O O Dy O O O O O Ta O", "tags": "00011000001101010111011001100101111101110100111110001101111001001010101012121222221222212211211211212121112211121121212211221222211121121121112211111111111111111111111111", "positions_angstrom": [[0.76, 0.581, 6.173], [4.452, 4.374, 8.339], [8.65, 3.185, 7.062], [1.367, 4.106, 15.491], [9.79, 5.54, 10.51], [4.683, 7.5, 6.872], [5.706, 1.906, 6.265], [0.191, 9.733, 6.879], [2.17, 0.05, 5.52], [8.631, 1.666, 6.473], [7.209, 6.454, 12.264], [4.439, 7.678, 10.653], [9.533, 9.768, 8.022], [5.601, 3.742, 14.263], [4.379, 6.017, 6.259], [0.351, 5.171, 11.734], [1.183, 1.844, 7.098], [5.385, 0.026, 13.876], [8.474, 5.965, 11.373], [9.038, 2.548, 14.441], [5.341, 3.475, 6.0], [5.62, 9.793, 9.551], [4.314, 2.309, 11.406], [3.704, 10.429, 7.775], [3.813, 7.754, 8.228], [3.539, 1.557, 12.622], [10.274, 6.939, 9.815], [9.352, 4.511, 7.666], [2.787, 3.875, 6.362], [0.73, 5.96, 13.136], [4.206, 8.718, 5.882], [6.521, 3.625, 12.883], [10.306, 9.691, 9.424], [2.274, 8.4, 20.645], [8.071, 3.318, 13.325], [10.009, 8.492, 16.22], [7.197, 1.58, 5.722], [7.264, 6.651, 13.918], [3.246, 4.324, 9.478], [6.299, 5.091, 12.191], [8.646, 0.603, 7.715], [3.679, 3.723, 10.923], [1.56, 3.396, 7.309], [2.054, 3.38, 8.855], [3.193, 7.395, 9.674], [1.726, 7.206, 12.784], [1.99, 8.554, 13.622], [3.86, 0.252, 13.548], [1.94, 8.33, 10.058], [7.62, 7.162, 8.021], [9.89, 1.242, 5.479], [4.726, 0.668, 8.805], [5.899, 8.316, 10.297], [3.173, 9.409, 12.923], [8.622, 8.436, 8.018], [0.333, 8.42, 10.285], [6.871, 7.241, 9.475], [4.14, 1.391, 10.085], [8.354, 8.949, 14.157], [9.582, 4.357, 9.262], [0.354, 4.46, 7.03], [8.057, 10.498, 11.758], [4.675, 0.869, 5.545], [4.265, 4.461, 6.714], [10.359, 8.81, 11.772], [3.661, 10.243, 6.15], [2.733, 5.838, 9.719], [8.454, 5.859, 7.437], [2.309, 8.221, 15.189], [5.608, 1.663, 7.882], [5.848, 2.547, 11.888], [6.298, 7.531, 7.134], [1.86, 3.048, 19.485], [6.467, 1.547, 24.518], [7.532, 8.605, 20.157], [5.029, 1.546, 22.992], [8.889, 4.023, 16.942], [10.285, 5.042, 22.988], [6.142, 10.295, 22.706], [8.912, 5.04, 24.456], [3.616, 6.802, 22.513], [10.279, 1.546, 22.989], [10.006, 3.301, 18.555], [5.027, 8.547, 22.998], [3.614, 10.299, 22.51], [7.615, 10.294, 24.09], [8.874, 3.286, 22.505], [3.564, 6.841, 20.365], [7.617, 6.794, 24.091], [7.618, 3.291, 24.088], [0.471, 0.819, 16.704], [7.321, 1.684, 20.272], [3.656, 8.551, 24.47], [1.002, 5.038, 19.1], [5.072, 5.054, 17.001], [8.867, 6.796, 22.506], [3.558, 10.093, 20.501], [8.62, 10.337, 20.249], [1.215, 8.546, 24.517], [10.095, 4.878, 20.75], [2.365, 6.796, 24.095], [8.699, 3.355, 20.288], [6.15, 3.294, 22.697], [9.937, 1.608, 20.66], [5.412, 1.696, 17.025], [3.562, 3.414, 20.439], [0.901, 3.294, 22.697], [6.473, 5.042, 24.518], [0.744, 1.428, 18.731], [7.432, 7.994, 16.425], [7.433, 6.641, 18.64], [2.366, 3.294, 24.092], [1.346, 4.6, 17.021], [9.702, 5.9, 16.623], [0.894, 6.796, 22.704], [4.759, 8.496, 20.961], [0.892, 10.297, 22.704], [8.63, 6.844, 20.335], [2.362, 10.297, 24.094], [8.908, 8.546, 24.461], [2.256, 6.709, 18.677], [6.457, 8.49, 18.211], [3.658, 1.546, 24.467], [3.623, 3.292, 22.509], [6.107, 5.137, 19.054], [6.142, 6.797, 22.707], [1.221, 5.043, 24.518], [10.279, 8.547, 22.99], [5.034, 5.043, 22.994], [1.801, 0.198, 19.85], [4.93, 7.008, 18.796], [2.71, 1.457, 17.734], [8.864, 10.297, 22.504], [4.851, 5.122, 20.778], [4.532, 1.493, 20.785], [6.468, 8.545, 24.521], [7.546, 3.76, 18.414], [7.512, 5.053, 20.613], [1.215, 1.549, 24.519], [7.272, 0.012, 18.457], [0.836, 8.534, 19.284], [5.082, 8.819, 16.735], [3.661, 5.045, 24.463], [8.908, 1.541, 24.463], [3.51, 7.377, 16.873], [4.867, 10.246, 18.968], [1.587, 5.088, 14.218], [9.608, 1.206, 13.816], [3.668, 1.785, 16.302], [10.015, 10.146, 18.841], [2.755, 3.209, 15.46], [8.214, 2.522, 15.828], [5.78, 5.304, 15.339], [1.912, 9.056, 17.549], [9.939, 6.542, 13.92], [2.374, 5.146, 20.607], [10.246, 6.803, 19.106], [9.263, 9.991, 12.899], [0.911, 9.64, 16.029], [8.836, 7.051, 15.453], [7.572, 5.292, 15.894], [5.056, 3.233, 19.077], [6.132, 8.687, 14.684], [3.116, 0.464, 15.05], [10.347, 3.454, 15.126], [4.763, 6.801, 14.917], [6.593, 7.924, 11.804], [0.782, 9.629, 14.009], [5.884, 1.337, 18.933], [9.968, 8.612, 20.895]]}, "structure_after_r2SCAN": {"cell_angstrom": [10.5, 10.5, 30.0], "elements": "Si O O Si Si Si Si O O Si Si O Si O O O O O O Si O O Si O O O O Si O Si O Si O O O O O O Si O O O Si O Si O Si Si O Si O Si Si O O Si O O O O O O O Si O Si O O O O O O O O O Hf Hf Hf O O O Hf O Hf O Hf O Hf Hf Hf O O O Hf O O Hf Hf O O Hf Hf O O O Hf O O Hf O O Hf O O O O O Hf Hf O O Hf O O Hf O O Hf Hf O O O O O O O O O O O Hf O O O Dy O O O Ta O O O Ta O O O O Ta Ta Ta O O Dy O O O O O Ta O", "tags": "00011000001101010111011001100101111101110100111110001101111001001010101012121222221222212211211211212121112211121121212211221222211121121121112211111111111111111111111111", "positions_angstrom": [[0.76, 0.581, 6.173], [4.452, 4.374, 8.339], [8.65, 3.185, 7.062], [1.423, 4.03, 15.182], [9.852, 5.55, 10.413], [4.683, 7.5, 6.872], [5.706, 1.906, 6.265], [0.191, 9.733, 6.879], [2.17, 0.05, 5.52], [8.631, 1.666, 6.473], [7.263, 6.464, 12.099], [4.45, 7.679, 10.64], [9.533, 9.768, 8.022], [5.705, 3.665, 13.953], [4.379, 6.017, 6.259], [0.394, 5.129, 11.607], [1.183, 1.844, 7.098], [5.403, -0.008, 13.642], [8.561, 6.075, 11.239], [9.138, 2.539, 14.034], [5.341, 3.475, 6.0], [5.604, 9.824, 9.555], [4.325, 2.338, 11.308], [3.704, 10.429, 7.775], [3.813, 7.754, 8.228], [3.589, 1.614, 12.551], [10.376, 6.889, 9.632], [9.352, 4.511, 7.666], [2.787, 3.875, 6.362], [0.81, 5.973, 12.953], [4.206, 8.718, 5.882], [6.61, 3.619, 12.57], [10.337, 9.699, 9.396], [2.207, 8.333, 20.247], [8.181, 3.357, 12.942], [10.121, 8.374, 15.971], [7.197, 1.58, 5.722], [7.368, 6.571, 13.745], [3.238, 4.341, 9.462], [6.361, 5.107, 11.929], [8.646, 0.603, 7.715], [3.686, 3.767, 10.907], [1.56, 3.396, 7.309], [2.054, 3.38, 8.855], [3.204, 7.394, 9.664], [1.81, 7.179, 12.495], [2.038, 8.545, 13.313], [3.877, 0.221, 13.342], [1.971, 8.373, 9.982], [7.62, 7.162, 8.021], [9.89, 1.242, 5.479], [4.726, 0.668, 8.805], [5.893, 8.351, 10.282], [3.181, 9.447, 12.61], [8.622, 8.436, 8.018], [0.367, 8.369, 10.157], [6.862, 7.267, 9.469], [4.05, 1.411, 10.019], [8.383, 8.963, 13.925], [9.582, 4.357, 9.262], [0.354, 4.46, 7.03], [8.056, 10.358, 11.452], [4.675, 0.869, 5.545], [4.265, 4.461, 6.714], [10.309, 8.63, 11.631], [3.661, 10.243, 6.15], [2.718, 5.85, 9.698], [8.454, 5.859, 7.437], [2.37, 8.182, 14.859], [5.608, 1.663, 7.882], [5.912, 2.535, 11.6], [6.298, 7.531, 7.134], [1.749, 2.972, 19.17], [6.377, 1.47, 24.111], [7.474, 8.514, 19.804], [4.939, 1.469, 22.585], [8.79, 3.898, 16.586], [10.194, 4.964, 22.581], [6.051, 10.218, 22.298], [8.822, 4.963, 24.049], [3.525, 6.724, 22.105], [10.189, 1.468, 22.582], [9.939, 3.241, 18.169], [4.937, 8.47, 22.59], [3.523, 10.222, 22.102], [7.524, 10.217, 23.683], [8.784, 3.209, 22.097], [3.485, 6.772, 19.961], [7.527, 6.717, 23.683], [7.528, 3.214, 23.681], [0.489, 0.772, 16.353], [7.249, 1.617, 19.93], [3.566, 8.474, 24.063], [0.934, 4.984, 18.704], [4.926, 5.03, 16.594], [8.777, 6.719, 22.098], [3.49, 10.018, 20.09], [8.562, 10.25, 19.852], [1.125, 8.469, 24.11], [9.999, 4.82, 20.356], [2.274, 6.719, 23.687], [8.624, 3.275, 19.905], [6.06, 3.217, 22.29], [9.865, 1.528, 20.262], [5.447, 1.632, 16.676], [3.474, 3.344, 20.043], [0.811, 3.216, 22.29], [6.383, 4.965, 24.11], [0.684, 1.374, 18.376], [7.507, 8.005, 16.17], [7.375, 6.545, 18.281], [2.276, 3.217, 23.684], [1.441, 4.483, 16.716], [9.731, 5.725, 16.333], [0.804, 6.719, 22.297], [4.688, 8.424, 20.549], [0.802, 10.22, 22.296], [8.574, 6.751, 19.95], [2.272, 10.22, 23.687], [8.818, 8.469, 24.053], [2.185, 6.655, 18.278], [6.413, 8.418, 17.883], [3.567, 1.469, 24.059], [3.532, 3.215, 22.101], [6.034, 5.054, 18.691], [6.052, 6.72, 22.299], [1.131, 4.966, 24.11], [10.188, 8.47, 22.583], [4.943, 4.966, 22.586], [1.728, 0.12, 19.464], [4.879, 6.916, 18.425], [2.712, 1.464, 17.429], [8.774, 10.22, 22.096], [4.767, 5.047, 20.387], [4.478, 1.419, 20.375], [6.378, 8.468, 24.113], [7.455, 3.627, 18.055], [7.419, 4.955, 20.236], [1.125, 1.472, 24.111], [7.221, -0.068, 18.127], [0.781, 8.471, 18.878], [5.083, 8.695, 16.375], [3.571, 4.968, 24.055], [8.817, 1.464, 24.056], [3.52, 7.228, 16.495], [4.814, 10.176, 18.569], [1.691, 5.123, 14.018], [9.693, 1.214, 13.37], [3.685, 1.734, 15.998], [9.953, 10.071, 18.437], [2.782, 3.107, 15.067], [8.25, 2.434, 15.38], [5.776, 5.264, 14.987], [1.996, 9.02, 17.215], [10.032, 6.571, 13.73], [2.3, 5.081, 20.199], [10.189, 6.74, 18.729], [9.27, 9.945, 12.627], [0.985, 9.596, 15.716], [8.898, 6.992, 15.263], [7.495, 5.273, 15.738], [4.956, 3.175, 18.675], [6.19, 8.645, 14.388], [3.098, 0.343, 14.834], [10.415, 3.416, 14.746], [4.814, 6.768, 14.506], [6.588, 7.948, 11.783], [0.815, 9.591, 13.715], [5.826, 1.275, 18.591], [9.907, 8.545, 20.489]]}, "notes_on_the_results": {"known_limit": "Where our DFT code holds a lanthanide's 4f shell in the core, it uses pslibrary's PAW files with an added f projector. That projector was set by agreement with VASP, so a repeat in VASP isn't wholly independent. "}, "run_times": ["melt and quench of 2 cells with the learned potential PET-MAD, 64 runs (170 atoms): 2,599 to 6,915 s each on 4 vCPUs (AMD EPYC, Intel Xeon).", "r²SCAN relaxation in our DFT code, 128 runs (170 atoms): 125 to 1,267 s each on 16 vCPUs (AMD EPYC, Intel Xeon).", "HSE06 single point in our DFT code, 4 runs (170 atoms): 543 to 1,200 s each on 16 vCPUs (AMD EPYC, Intel Xeon)."]}